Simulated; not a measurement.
{"formula": "CaGaSiH", "space_group": "P3m1", "property": "band gap", "method": {"name": "HSE06, without phonons or spin–orbit coupling, but for the values that name the coupling", "program": "dft", "known_error": "In our tests on 27 semiconductors to which it gave under 1 eV, HSE06 missed the measured gap by 0.2 eV on average."}, "structure": {"cell": {"a": 4.066, "c": 4.757}, "sites": [["Ca", "1a", 0, 0, 0], ["Ga", "1b", "1/3", "2/3", 0.4426], ["Si", "1c", "2/3", "1/3", 0.5626], ["H", "1b", "1/3", "2/3", 0.0784]], "relaxed_in": "r²SCAN", "starting_structure": "a calculated one from the Materials Project"}, "values": {"band_gap_eV": 0.76, "gap_type": "indirect", "valence_top_at": "A", "conduction_bottom_at": "M", "least_direct_gap_eV": 1.83, "least_direct_gap_at": "M", "band_gap_with_spin_orbit_eV": 0.75}, "ground_state": {"method": "r²SCAN", "program": "dft", "energy_above_hull_meV_per_atom": 16, "band_gap_eV": 0.5, "magnetic_order": "none"}, "notes_on_the_results": {"notes": ["The gap with spin–orbit coupling is HSE06's, less the 0.01 eV that the coupling takes from the gap in r²SCAN on this structure."]}, "run_times": {"this_property": ["HSE06 single point with band energies (4 atoms, 288 k-points, bands at 1 k-point): 16 s on 16 vCPUs (Intel Xeon).", "r²SCAN+SOC single point with band energies (4 atoms, 288 k-points, with a search for the band edges over many further k-points): 18 s on 4 vCPUs (Intel Xeon).", "Together these used 5.5 vCPU-minutes.", "Of these, the runs added for a study of the band edges with spin–orbit coupling (methods run: r²SCAN+SOC) used 72 vCPU-seconds.", "A calculation may also rest on runs that weren't added for it."]}}